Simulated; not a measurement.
{"formula": "EuPd2Si2", "space_group": "I4/mmm", "property": "a calculation that gave no result", "of": "the optical frequencies, with the atoms that move in each", "method": {"name": "lattice dynamics at Γ, starting from the crystal as relaxed in LAK", "program": "VASP 6.6.1", "in_general": "The harmonic frequencies at the zone centre of the primitive cell are calculated in the ground state's own method and magnetic order, for a metal or an insulator. They leave out the longitudinal shift, anharmonicity and the rest of the zone, so they can't show that a crystal is stable. Against 15 or more crystals' measurements, r²SCAN's and HSE06's highest frequency was typically 2 or 3% off, more if soft. Our DFT code gives the force constants, or VASP the forces on displaced atoms, from which our own scripts take them. The scripts impose the crystal's symmetry and the acoustic sum rule, and find the modes."}, "notes": ["Its times may leave out other runs that it had begun."], "structure": {"cell": {"a": 4.299, "c": 9.975}, "sites": [["Eu", "2a", 0, 0, 0], ["Pd", "4d", 0, 0.5, 0.25], ["Si", "4e", 0, 0, 0.3807]], "relaxed_in": "LAK", "starting_structure": "a calculated one from the Materials Project"}, "notes_on_the_results": {"notes": ["The electrons did not reach self-consistency in VASP."]}, "run_times": {"this_calculation": ["VASP, LAK forces in one displaced cell for Γ phonons, 5 runs (10 atoms, 486 k-points, spin-polarised): 21 to 62 min each on 16 vCPUs (AMD EPYC), summing to 3.3 h.", "VASP, LAK forces in one displaced cell for Γ phonons, with its SCF unconverged (10 atoms, 486 k-points, spin-polarised): 3.0 h on 16 vCPUs (AMD EPYC).", "Together these used 101 vCPU-hours."]}}